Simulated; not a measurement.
{"formula": "In5Ga2Sn4", "space_group": "P2/m", "property": "relaxed structure and formation energy", "method": {"name": "r²SCAN", "program": "dft", "known_error": "On alloys and other crystals with few anions or none in our tests, it missed measured formation enthalpies by 0.05 eV per atom and volumes by 1.5% on average. Its competing phases and elements may have used any of our builds. Put on one zero, their energies agreed within 0.13 meV per atom in nine of ten, but about one magnetic run in fifty ended in another state."}, "notes": ["DFT took every step of the relaxation. No distortion of lower symmetry was looked for, except any that an order of spins or orbitals brings, so the crystal may be unstable against one.", "The values with spin–orbit coupling rest on a further run, with no atom moved. All the others leave it out.", "The hull is built from a list of measured and predicted phases of these elements, in the same method. Most of those were relaxed by a learned potential and then loosely by DFT, which in a few left the potential's cell as it was.", "The states at the Fermi level are averaged over about 0.1 eV.", "A label such as In1 counts that element's sites, in the structure's order.", "The formation energy is relative to tetragonal In, α-Ga and grey Sn.", "Our list of phases has no other structure of this formula, so none was compared.", "r²SCAN puts grey tin, the reference for Sn, about 0.1 eV per atom too far below white tin, the metal (against the real difference in Mehl et al., arXiv:2010.07168). So a metal's formation energy can be about 0.1 eV too high for each Sn atom, as our fit to measured intermetallics also finds, with a wide scatter. That changes its energy above the hull only where elemental Sn is a competing phase."], "caution": "Some of these results are doubtful; see the notes after them.", "structure": {"cell": {"a": 8.32, "b": 3.161, "c": 10.728, "beta": 95.86}, "sites": [["In", "1a", 0, 0, 0], ["In", "2m", 0.0565, 0, 0.3061], ["In", "2m", 0.3104, 0, 0.8483], ["Ga", "2m", 0.44, 0, 0.3719], ["Sn", "2n", 0.241, 0.5, 0.5595], ["Sn", "2n", 0.3397, 0.5, 0.1333]], "relaxed_in": "r²SCAN", "before_relaxation": {"source": "a calculated one from the Alexandria database", "space_group": "P2/m", "cell": {"a": 8.611, "b": 3.398, "c": 10.09, "beta": 99.79}, "sites": [["In", "1a", 0, 0, 0], ["In", "2m", 0.0349, 0, 0.3192], ["In", "2m", 0.3444, 0, 0.8516], ["Ga", "2m", 0.4254, 0, 0.3675], ["Sn", "2n", 0.2534, 0.5, 0.5621], ["Sn", "2n", 0.3071, 0.5, 0.1236]]}}, "values": {"formation_energy_eV_per_atom": 0.133, "energy_above_hull_meV_per_atom": 133, "cohesive_energy_eV_per_atom": 2.66, "band_gap_eV": 0.0, "states_at_fermi_level_per_eV_per_atom": 0.44, "unenhanced_sommerfeld_coefficient_mJ_per_K2_per_mol_of_atoms": 1.04, "density_g_per_cm3": 7.03, "volume_Å3_per_atom": 25.51, "magnetic_order": "none", "formation_energy_with_spin_orbit_eV_per_atom": 0.134, "band_gap_with_spin_orbit_eV": 0.0, "states_at_fermi_level_with_spin_orbit_per_eV_per_atom": 0.44, "dimensions_of_bonding": 3, "is_polar": false, "nearest_neighbours_Å": {"Ga–Ga": 2.83, "Ga–Sn": 3.05, "In–In": 3.16}, "neighbours": {"In1": "6 In (2 at 3.16, 2 at 3.19 and 2 at 3.27 Å) and 4 Sn at 3.42 Å", "In2": "4 In (2 at 3.16, 1 at 3.27 and 1 at 3.32 Å), 1 Ga at 3.20 Å and 6 Sn (2 at 3.37, 2 at 3.38 and 2 at 3.52 Å)", "In3": "4 In (2 at 3.16, 1 at 3.19 and 1 at 3.32 Å), 6 Sn (2 at 3.30, 2 at 3.43 and 2 at 3.47 Å) and 1 Ga at 3.30 Å", "Ga": "3 Ga (1 at 2.83 and 2 at 3.16 Å), 6 Sn (2 at 3.05, 2 at 3.11 and 2 at 3.16 Å) and 2 In at 3.20 and 3.30 Å", "Sn1": "4 Ga (2 at 3.11 and 2 at 3.16 Å), 2 Sn at 3.16 Å and 6 In (2 at 3.37, 2 at 3.38 and 2 at 3.47 Å)", "Sn2": "2 Ga at 3.05 Å, 2 Sn at 3.16 Å and 8 In at 3.30 to 3.52 Å"}, "lowest_mixture_of_other_formulas": [{"formula": "In", "share_of_atoms": 0.455}, {"formula": "Sn", "share_of_atoms": 0.364}, {"formula": "Ga", "share_of_atoms": 0.182}], "energy_above_that_mixture_meV_per_atom": 133, "lower_form_from_a_second_start": {"space_group": "P2/m", "cell": {"a": 9.309, "b": 3.509, "c": 9.173, "beta": 106.45}, "sites": [["In", "1a", 0, 0, 0], ["In", "2m", -0.0171, 0, 0.3167], ["In", "2m", 0.3777, 0, 0.8341], ["Ga", "2m", 0.4021, 0, 0.3664], ["Sn", "2n", 0.2393, 0.5, 0.5278], ["Sn", "2n", 0.2999, 0.5, 0.1022]]}}, "notes_on_the_results": {"notes": ["Started from a learned potential's guess instead, DFT relaxes the crystal into another form, with space group P2/m and 26.13 Å³ per atom, which is 10 meV per atom lower, and which the energy above the hull doesn't count.", "Neighbours in that form: In1 has 4 In (2 at 2.95 and 2 at 3.51 Å) and 4 Sn at 3.20 Å. In2 has 5 In at 2.95 to 3.51 Å and 4 Sn (2 at 3.15 and 2 at 3.33 Å). In3 has 1 Ga at 3.12 Å, 4 In (1 at 3.24, 1 at 3.25 and 2 at 3.51 Å) and 6 Sn (2 at 3.25, 2 at 3.26 and 2 at 3.38 Å). Ga has 1 Ga at 2.61 Å, 4 Sn (2 at 2.92 and 2 at 2.97 Å) and 1 In at 3.12 Å. Sn1 has 2 Ga at 2.97 Å, 6 In (2 at 3.15, 2 at 3.25 and 2 at 3.33 Å) and 2 Sn at 3.51 Å. Sn2 has 2 Ga at 2.92 Å, 6 In (2 at 3.20, 2 at 3.26 and 2 at 3.38 Å) and 2 Sn at 3.51 Å.", "The other values and the later notes are of the crystal, and not of that form.", "No lower state came from starting with parallel or opposed spins."]}, "run_times": {"relaxation_and_ground_state": ["The learned potential PET-MAD, first guess at the structure, which DFT may not use (11 atoms): 17 s on 4 vCPUs (AMD EPYC).", "r²SCAN single point, 6 runs (11 atoms): from 13 s (120 k-points, light settings) to 31 s (36 k-points, spin-polarised) on 4 vCPUs (Intel Xeon), summing to 1.9 min.", "r²SCAN single point, 15 runs: from 5 s to 32 s (both of those: 11 atoms, 120 k-points, spin-polarised, light settings) on 16 vCPUs, summing to 3.5 min.", "r²SCAN relaxation, 7 runs (11 atoms): from 7 s (140 k-points, 2 steps) to 60 s (336 k-points, 11 steps) on 16 vCPUs, summing to 2.9 min.", "r²SCAN single point with band energies (11 atoms, 160 k-points, bands at 232 k-points): 9 s on 16 vCPUs (AMD EPYC).", "r²SCAN single point with density of states (11 atoms, 72 k-points, 576-point k-mesh for the density of states): 17 s on 16 vCPUs (Intel Xeon).", "r²SCAN+SOC single point with density of states (11 atoms, 72 k-points, 576-point k-mesh for the density of states): 34 s on 16 vCPUs (AMD EPYC).", "Together these used 2.1 vCPU-hours."]}}